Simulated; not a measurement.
{"formula": "Ba3NiNb2O9", "space_group": "P-3m1", "property": "band gap and magnetic moments under pressure", "method": {"name": "r²SCAN+U (U = 2.4 eV on Ni), from cells of slightly less and more volume with the shape and atoms relaxed, at 0 K", "program": "dft", "known_error": "In our tests of r²SCAN on nine mostly stiff crystals without moments, the gap's dE/d ln V was on average 1.0 eV from the measured one and its dE/dP 7 meV per GPa, though a soft crystal's error per GPa can be many times that, and those tests say nothing of a magnet's slopes."}, "notes": ["The remaining notes are on the crystal's structure and ground state.", "In our tests on oxides of divalent Mn or Ni, the gap in r²SCAN with a U was mostly too narrow, by up to 1.8 eV.", "r²SCAN+U can choose the wrong magnetic order, or give one to a crystal that really has none."], "caution": "Some of these results are doubtful; see the notes after them.", "values": {"gap_slope_with_pressure_meV_per_GPa": null, "gap_slope_with_log_volume_eV": null, "least_direct_gap_slope_with_log_volume_eV": null, "log_moment_slope_with_log_volume": -0.06, "hydrostatic_bulk_modulus_GPa": 150}, "structure": {"cell": {"a": 5.767, "c": 7.084}, "sites": [["Ba", "1a", 0, 0, 0], ["Ba", "2d", "1/3", "2/3", 0.3357], ["Ni", "1b", 0, 0, 0.5], ["Nb", "2d", "1/3", "2/3", 0.8214], ["O", "3e", 0.5, 0, 0], ["O", "6i", 0.1713, 0.8287, 0.6741]], "relaxed_in": "r²SCAN+U (U = 2.4 eV on Ni)", "starting_structure": "a calculated one from the Open Quantum Materials Database"}, "ground_state": {"method": "r²SCAN+U", "program": "dft", "energy_above_hull_meV_per_atom": 0, "band_gap_eV": 3.35, "magnetic_order": "antiferromagnetic"}, "notes_on_the_results": {"notes": ["With 2% less and more volume (steps of 0.02 in ln V), and the shape and atoms relaxed, in the same magnetic order, the pressure changes by +3.14 and −2.85 GPa, which is a bulk modulus of 150 GPa. Each 1% of volume changes a by 0.34% and c by 0.33%.", "The r²SCAN+U gap changes by −49 meV when squeezed and by +17 meV when stretched. Those make no single slope. The squeezed side alone gives a dE/d ln V of 2.44 eV and the stretched side 0.85, and neither counts as a result.", "The least direct gap changes by −32 meV when squeezed and by −42 meV when stretched. Those make no single slope. The squeezed side alone gives a dE/d ln V of 1.59 eV and the stretched side −2.11, and neither counts as a result.", "The integral of the spin density's size, which is 0.14 μB per atom, changes by +0.13% when squeezed and by −0.12% when stretched, so d ln m/d ln V is −0.06."]}, "run_times": {"this_property": ["r²SCAN+U relaxation in a fixed cell, 7 runs (30 atoms, 96 k-points, spin-polarised): from 36 s to 53 s (both of those: 4 steps) on 16 vCPUs (AMD EPYC), summing to 5.2 min.", "r²SCAN+U single point with band energies, 3 runs (30 atoms, 96 k-points, bands at 32 k-points, spin-polarised): 25 to 34 s each on 16 vCPUs (AMD EPYC), summing to 89 s.", "Together these used 1.8 vCPU-hours."]}}